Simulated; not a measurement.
{"formula": "MoOF4", "space_group": "P2_1/c", "property": "Bader charges", "method": {"name": "r²SCAN+rVV10, with Bader's analysis of the density", "program": "our DFT code", "known_error": "In our tests on over 100 crystals, our DFT code's and VASP's mean charges of an element differed by 0.01 e in the median, and by about 0.3 e at most, in perchlorates, where our DFT code's match a calculation with all the electrons."}, "notes": ["Sites are numbered by element in the order of the structure's list, and are given only where an element's atoms differ by 0.05 e or more.", "A Bader charge is not an oxidation state: in a salt it's usually smaller, and in an alloy it also counts how the atoms share the space.", "Our own script averages the atoms' charges, and gives any maximum of the density on a bond between two like atoms of a non-metal or metalloid to those atoms.", "The remaining notes are on the crystal's structure and ground state.", "In a wide-gap oxide of Ti, V, Nb, Ta, Mo or W, the gap in r²SCAN+rVV10 is typically 0 to 15% below the measured edge of absorption, by our tests."], "structure": {"cell": {"a": 5.364, "b": 16.391, "c": 7.669, "beta": 92.29}, "sites": [["Mo", "4e", 0.2334, 0.1087, 0.0928], ["Mo", "4e", 0.241, 0.6429, 0.0108], ["O", "4e", 0.0624, 0.6399, 0.8307], ["O", "4e", 0.3853, 0.0717, 0.9277], ["F", "4e", 0.0124, 0.1613, 0.3202], ["F", "4e", 0.0889, 0.582, 0.4723], ["F", "4e", 0.1926, 0.2158, 0.0279], ["F", "4e", 0.2305, 0.5375, 0.0917], ["F", "4e", 0.2496, 0.0241, 0.2503], ["F", "4e", 0.3007, 0.753, 0.0377], ["F", "4e", 0.4505, 0.1271, 0.5757], ["F", "4e", 0.5099, 0.1506, 0.2349]], "relaxed_in": "r²SCAN+rVV10", "starting_structure": "a measured one from the Crystallography Open Database"}, "values": {"mean_charges_e": {"Mo": 3.04, "O": -0.66, "F": -0.6}, "charges_of_unlike_sites_e": {"F1": -0.68, "F2": -0.57, "F3": -0.57, "F4": -0.56, "F5": -0.57, "F6": -0.57, "F7": -0.56, "F8": -0.68}, "mean_basin_volumes_Å3": {"Mo": 8.7, "O": 16.9, "F": 14.4}}, "ground_state": {"method": "r²SCAN+rVV10", "program": "our DFT code", "energy_above_hull_meV_per_atom": 0, "magnetic_order": "none"}, "notes_on_the_results": {"notes": ["The remaining notes are on the crystal's structure and ground state.", "Its volume ends 8% smaller than in the measured structure from which it began. The calculation leaves out thermal and zero-point expansion."]}, "run_times": {"this_property": ["Our DFT code, r²SCAN+rVV10 single point with Bader charges (48 atoms, 64 k-points): 44 s on 16 vCPUs (AMD EPYC)."]}}